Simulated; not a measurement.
{"fragment": "Cu(P(CH3)3)", "formula": "CuPC3H9", "covered_by": "O*, 15 in the cell, or 8.2 a nm²", "face": "θ-CuAl₂(001)", "about": "Part of a network of reactions for the thermal atomic layer deposition of CuAl2 on itself. The slab was cut from the crystal at rev-vdW-DF2's lattice (a = 6.044, c = 4.870 Å), and is 7.1 Å thick, with its lowest 55% of atoms held and Al outermost. In rev-vdW-DF2 it had the lowest surface energy of 29 endings of 9 low-index faces that aren't polar, each in its smallest cell, at chemical potentials midway between those of the film's equilibria with its two neighbouring solids. In rev-vdW-DF2's tests of this slab with Cl, CO and an adatom, a finer k-mesh than the energies' moved an energy of adsorption by up to 0.07 eV (5.8%), a wider cell (where the site was the same) by 0.02 eV (1.8%), and more held layers by 0.10 eV (8.0%), where the percentages are of those energies' mean size. The film is taken to be this form of the crystal, though it may grow in another, or be amorphous.", "method": "Plane-wave PAW DFT in our DFT code. rev-vdW-DF2 made the structures and vibrations, from starts that learned potentials proposed, and r²SCAN+rVV10, optB88-vdW and RPBE are single points on those structures. optB88-vdW is close kin to rev-vdW-DF2, so their agreement shows little. RPBE has no dispersion, so it binds large fragments too weakly, to the slab and to each other. A star marks what is adsorbed. Energies are electronic, with no zero-point energy unless they say so. PET-MAD ran with D3 dispersion. The slab is Al80Cu30, with its lowest 60 atoms held, in a cell of 1.83 nm² by 25 Å, with a dipole correction. Its k-mesh is 2×2 shifted for structures and 3×3 for energies, which are extrapolated from a Gaussian smearing of 0.2 eV. Each energy had a search for lower electronic states. rev-vdW-DF2's also tested for a magnet, and the other methods have spin only where it found one. In a bond or a structure the slab's atoms are marked (s) and the layer's (l), and z is from the slab's highest atom under the layer alone. Atoms count as bonded within 1.22 times the sum of their covalent radii plus 0.1 Å, and hollows of different stacking aren't told apart. Wavenumbers are with the slab held still, so by the reduced mass the stretch of a bond to one of its atoms is too low, by up to about half where that atom is much the lighter. The layer is held still too, so the stretch of a heavy atom's bond to one of its light atoms can be several times too low. The layer's copies are spectators, and whatever the equation names is added to them. Every structure has that same count, which stay whole on the slab but are arranged anew, and its energy is taken against the layer alone, as its own search arranged it, which needn't be the lowest way. What is added can squeeze the spectators into the rest of a small cell, which can cost more than on a wide face at this coverage. Only a metal atom that is added, bare or in a complex, may bond to spectators, and not if one of its ligands is their like. Any other bond to one counts as another species, and so as another step. Whether such a layer would form, or last at a process's temperature, isn't tested here.", "the_layer_alone_in_rev-vdW-DF2": {"copies_by_their_bonds": {"O to 3 Al": 13, "O to 2 Al and 1 Cu": 1, "O to 2 Al": 1}, "it_rebuilds_the_face": "It moves atoms of the slab by up to about 1.1 Å."}, "known_errors": ["Against 9 binding energies of H, O and small molecules on Ru, Rh and Ir, derived from measurements, the mean absolute error was 0.33 eV (29% of the mean size) in rev-vdW-DF2, 0.49 (43%) in r²SCAN+rVV10, 0.33 (29%) in optB88-vdW and 0.29 (25%) in RPBE. In rev-vdW-DF2, all of them were too strong. RPBE's error is mostly that of NH₃ and two alkanes, which it binds too weakly or not at all. In rev-vdW-DF2, 7 differences between them of over 0.2 eV (0.61 on average) were 25% off, and 100% had the right sign. So rev-vdW-DF2 missed our pass mark (0.2 eV and 25%, with differences under 50% off and 85% right in sign). Trends between faces are barely tested. No measured case had a halogen, a precursor or a large ligand, or was on Mo or a compound.", "In all 26 whole reactions that were checked against tabulated enthalpies (of metal halides, carbonyls and RuO₄), all four methods put the way from the gaseous precursor to the film too far uphill, by a mean 1.6 to 1.9 eV a molecule (47% to 57% of the mean size). Their spread doesn't show this error, and how it's shared among the steps is unknown.", "That check is of clean faces. Among spectators only two values were checked, water's binding among O on Ru and CO's barrier to burning among O on Rh (with 0.44 of a layer, against the measured 0.5), and the mean absolute error was 0.18 eV (20% of the mean size) in rev-vdW-DF2, 0.33 (37%) in r²SCAN+rVV10, 0.18 (21%) in optB88-vdW and 0.27 (30%) in RPBE. These are too few for a pass.", "A lower arrangement may exist. A fragment that is no step's reactant has seldom had such a start.", "Of 161 random states and tops on covered faces, a search twice as long from another seed found one lower by over 0.1 eV for 29 (18%), by 1.12 eV at most, and only a higher one for 25. It found one for 1 of the 2 that had none.", "In 14 random cases with no spin in the narrower cells, VASP's r²SCAN+rVV10 gave the saddles' heights over their two ends within 0.008 eV of this program's on average (1.0% of their mean size), and 0.04 eV at worst."], "search": "The learned potential PET-MAD relaxed 122 starts, and then 96 changes to the lowest. Some were set aside, as one of the slab's atoms left its site (3 starts). Another learned potential relaxed the lowest again. DFT relaxed 4 of the proposed structures.", "reaction": "Cu(solid) + 3 CH4(g) + PH3(g) → Cu(P(CH3)3)* + 3 H2(g)", "its_energy_eV": {"covered": {"rev-vdW-DF2": -0.22, "r²SCAN+rVV10": -0.07, "optB88-vdW": -0.33, "RPBE": 0.72, "range": "1.05 eV, 313% of their mean size (0.26 eV without RPBE)", "signs": "differ, but only by RPBE's"}, "clean": {"rev-vdW-DF2": 0.05, "r²SCAN+rVV10": 0.09, "optB88-vdW": 0.03, "RPBE": 0.85}}, "rise_from_the_clean_face_eV": {"rev-vdW-DF2": -0.27, "r²SCAN+rVV10": -0.16, "optB88-vdW": -0.36, "RPBE": -0.14, "range": "0.22 eV, 95% of their mean size (0.20 eV without RPBE)", "signs": "agree"}, "in_rev-vdW-DF2": {"bonded": "Cu to 4 Al and 1 Cu", "bonded_on_the_clean_face": "Cu to 4 Al and 1 Cu", "bonds_to_the_slab_Å": {"Cu1–Cu(s)": [2.31], "Cu1–Al(s)": [2.5, 2.52, 2.55, 2.65]}, "own_bonds_Å": {"Cu1–P6": 2.19, "C2–P6": 1.83, "P6–C7": 1.83, "P6–C11": 1.83}, "bader_charge_e": -0.73, "bader_charges_e": {"Cu1": -0.96, "C2": -0.53, "P6": 1.57, "C7": -0.53, "C11": -0.53}, "work_function_eV": {"the_layer_alone": 4.24, "with_it": 3.62}, "wavenumbers_cm-1": "23 28 34 114 118 125 166 173 195 215 230 245 247 248 356 649 708 711 773 829 831 932 936 939 1267 1270 1290 1395 1405 1406 1411 1413 1426 2936 2938 2941 3018 3020 3025 3032 3032 3038", "to_the_nearest_spectators_Å": ["Cu1–O(l) 3.72", "Cu1–O(l) 3.81", "Cu1–O(l) 3.81"], "structure_Å": "Cu1 0.00 0.00 0.25; C2 -1.02 -0.53 3.46; H3 -0.85 -1.61 3.31; H4 -2.05 -0.30 3.16; H5 -0.89 -0.28 4.52; P6 0.14 0.41 2.40; C7 1.78 0.02 3.14; H8 2.01 -1.04 2.97; H9 1.78 0.24 4.22; H10 2.54 0.63 2.64; C11 -0.13 2.14 2.93; H12 -0.07 2.24 4.02; H13 -1.12 2.48 2.58; H14 0.63 2.78 2.46; Cu(s) -0.12 0.15 -2.05; Al(s) -1.96 1.28 -0.75; Al(s) 1.52 1.89 -0.82; Al(s) -1.38 -1.96 -0.52; Al(s) 1.75 -1.54 -0.66; O(l) -2.22 2.98 0.01; O(l) 2.01 -3.23 0.19; O(l) -3.15 -2.14 0.14"}, "notes": ["Some of the clean face's values are from a cell of another width."], "doubts": ["Some of these results are doubtful; see the notes after them."], "notes_on_the_results": {"doubts": ["Cu(P(CH3)3)*, with the layer, moves an atom of the slab by about 1.2 Å, so it doesn't simply lie on the face as that was cut."]}, "run_times": ["a search for a fragment's layers with the learned potential PET-MAD (145 atoms): 3,817 s on 16 vCPUs (AMD EPYC).", "anneals by molecular dynamics, and relaxations with a learned potential, and not DFT (125 atoms): 107 s on one shared H100.", "relaxations with a learned potential, and not DFT, 2 runs (125 to 139 atoms): 2 s each on one shared H100.", "rev-vdW-DF2 relaxation of a slab in our DFT code, 9 runs (125 to 139 atoms): 95 to 1,262 s each on 16 vCPUs (AMD EPYC, Intel Xeon).", "rev-vdW-DF2 single point on a slab in our DFT code, with a search for lower electronic states, 6 runs (125 to 139 atoms): 46 to 642 s each on 16 vCPUs (AMD EPYC, Intel Xeon).", "a search for a fragment's poses with the learned potential PET-MAD (124 atoms): 1,082 s on 16 vCPUs (AMD EPYC).", "a search for a fragment's poses among spectators with the learned potential PET-MAD (139 atoms): 847 s on 16 vCPUs (AMD EPYC).", "r²SCAN+rVV10 single point on a slab in our DFT code, with a search for lower electronic states, 3 runs (125 to 139 atoms): 231 to 415 s each on 16 vCPUs (AMD EPYC, Intel Xeon).", "optB88-vdW single point on a slab in our DFT code, with a search for lower electronic states, 3 runs (125 to 139 atoms): 82 to 148 s each on 16 vCPUs (AMD EPYC, Intel Xeon).", "RPBE single point on a slab in our DFT code, with a search for lower electronic states, 3 runs (125 to 139 atoms): 70 to 97 s each on 16 vCPUs (AMD EPYC, Intel Xeon).", "rev-vdW-DF2 force constants of an adsorbate by finite differences in our DFT code, 3 runs (139 atoms): 672 to 1,499 s each on 16 vCPUs (AMD EPYC, Intel Xeon)."]}